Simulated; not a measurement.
{"formula": "Gd2ICl5", "space_group": "Pm", "property": "magnetic ground state among collinear orders", "method": {"name": "r²SCAN+rVV10", "program": "dft", "known_error": "On compounds whose moments are Gd's in our tests, it told rightly whether a magnet has a net moment or is an antiferromagnet in 74 of 88, and gave a net moment to 14 of the 68 antiferromagnets. Its competing phases and elements may have used any of our builds. Put on one zero, their energies agreed within 0.13 meV per atom in nine of ten, but about one magnetic run in fifty ended in another state."}, "notes": ["The moments are spins alone, and a site's is that within a sphere whose radius is about 0.4 of its atom's shortest bond.", "A label such as Gd1 counts that element's sites, in the structure's order.", "The values with spin–orbit coupling rest on a further run, with no atom moved and the spins started along c. All the others leave it out.", "The gap of a halide in r²SCAN+rVV10 is typically 25 to 35% too narrow, by our tests.", "With spin–orbit coupling a gap in r²SCAN+rVV10 is usually too narrow, so it needn't be nearer the real one than the gap without."], "caution": "Some of these results are doubtful; see the notes after them.", "structure": {"cell": {"a": 7.42, "b": 4.001, "c": 7.808, "beta": 112.18}, "sites": [["Gd", "1a", 0, 0, 0], ["Gd", "1b", 0.389, 0.5, 0.7042], ["I", "1a", 0.4316, 0, 0.4142], ["Cl", "1a", 0.1116, 0, 0.652], ["Cl", "1a", 0.5914, 0, 0.949], ["Cl", "1b", 0.2686, 0.5, 0.0112], ["Cl", "1b", 0.7978, 0.5, 0.7491], ["Cl", "1b", 0.9589, 0.5, 0.2231]], "relaxed_in": "r²SCAN+rVV10", "starting_structure": "a calculated one, made by putting other elements into a structure from the Materials Project or the Crystallography Open Database and relaxing it with the learned potential PET-OMat"}, "values": {"magnetic_order": "ferromagnetic", "kind_of_order_is_decided_in_this_method": false, "net_moment_μB_per_formula_unit": 14.0, "magnetisation_T": 0.76, "site_moments_μB": {"Gd1": 6.97, "Gd2": 6.98}, "with_spin_orbit": {"sizes_of_spin_moments_μB": {"Gd": 6.95}, "net_spin_moment_μB_per_formula_unit": 13.95}, "without_it_on_the_same_k_points": {"sizes_of_spin_moments_μB": {"Gd": 6.97}, "net_spin_moment_μB_per_formula_unit": 14.0}, "list_of_orders": [{"order": "parallel spins", "energy_meV_per_magnetic_atom": 0}, {"order": "spins opposed in none of the Gd1–Gd1 pairs at 4.00 Å, none of the Gd1–Gd2 pairs at 4.69 Å, none at 4.76 Å, all at 5.53 Å and none of the Gd1–Gd1 pairs at 7.42 Å", "energy_meV_per_magnetic_atom": 0.1}, {"order": "spins opposed in all of the Gd1–Gd1 pairs at 4.00 Å, half of the Gd1–Gd2 pairs at 4.69 Å, half at 4.76 Å, half at 5.53 Å and none of the Gd1–Gd1 pairs at 7.42 Å", "energy_meV_per_magnetic_atom": 0.2}]}, "ground_state": {"method": "r²SCAN+rVV10", "program": "dft", "energy_above_hull_meV_per_atom": 23}, "notes_on_the_results": {"notes": ["By their coarse meshes of k-points, the list's energies can be several meV off.", "The lowest orders that were compared lie within 1 meV per magnetic atom of each other, so in this method the crystal would order only below about 10 K, if at all, unless other pairs of spins couple more strongly.", "The crystal's relaxation moved far from the starting structure.", "The crystal's strongest bonds, judged by their lengths, formed layers before its relaxation, and now form a three-dimensional network.", "The magnetic order is undecided, since the lowest states are too close to rank with confidence. One of them has opposed spins and no net moment, and the values are for another.", "This is the lowest state found from 16 collinear starts. The list's distances and energies, per Gd, are from rougher runs with fewer k-points, on the structure relaxed from parallel spins. With the full k-points, and relaxed only where that promised a gain, the best other state lies 0.1 meV per Gd higher. In the rougher runs, an opposed order at +0.2 meV per Gd has a gap in r²SCAN+rVV10 that is 0.07 eV wider than parallel spins'. The list leaves out further states, from +0.2 up."]}}